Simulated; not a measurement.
{"formula": "Mn2TiO6", "space_group": "P-31m", "property": "phonon spectrum", "method": {"name": "harmonic phonons by finite displacements in r²SCAN+U", "program": "The DFT code for the forces and phonopy 4.13 for the interpolation, with our own scripts for the force constants and sums", "known_error": "In our tests of r²SCAN on magnetic insulators, mostly with a U, the highest optical frequency at Γ, without any longitudinal shift, was typically 1% from the measured one and at worst 35% (17 crystals), and the entropy, which lacks the spins' part, up to 22% too low (4)."}, "notes": ["The force constants are from frozen waves at 4 distinct wavevectors, on a superlattice that is at least 8 Å across.", "The LO–TO splitting is from Born charges and ε∞ found by perturbation theory with PBEsol+U, on the crystal as relaxed in PBEsol+U, with a U of 3.9 eV on Mn, so the longitudinal modes and the highest frequency are less sure than the rest.", "On a superlattice under 10 Å across the displacements may be off by 5% or more, since it has few of the long waves on which they rest.", "The sums over the modes are given whether or not the crystal survives to each temperature, and leave out anharmonicity, thermal expansion and the spins' part.", "An instability between the calculated wavevectors could be missed, as could a weak one to a uniform strain.", "The Debye temperature is that of a Debye spectrum with the same mean frequency, and can lie far from the usual one, which rests on the sound waves.", "The dispersion's lines are in the reciprocal axes of the conventional cell, and run from Γ up to the wave that doubles the primitive cell. A point with * is interpolated, which is least sure for the lowest branches, and can make a real mode imaginary. At ζ = 0 the longitudinal modes have their shift for that direction. On a superlattice under 10 Å across, a low mode with * can be off by half or more, as one was in our test of HfVGe.", "The remaining notes are on the crystal's structure and ground state.", "In our tests on oxides, the gap in r²SCAN with a U missed measured ones by 0.5 eV on average, and was about as often too wide as too narrow.", "r²SCAN+U can choose the wrong magnetic order, or give one to a crystal that really has none."], "values": {"has_imaginary_modes": false, "highest_frequency_cm-1": 774, "optical_frequencies_at_gamma_cm-1": [211, 242, 274, 274, 329, 329, 342, 377, 377, 417, 417, 475, 482, 488, 488, 527, 544, 544, 560, 560, 572, 572, 622, 753], "frequencies_at_zone_boundary_cm-1": {"L": [131, 177, 188, 235, 247, 268, 274, 317, 324, 342, 358, 361, 370, 422, 457, 466, 511, 513, 523, 532, 533, 543, 584, 588, 674, 687, 743], "M": [158, 175, 182, 211, 213, 261, 303, 312, 348, 354, 356, 365, 405, 418, 456, 505, 508, 516, 528, 529, 537, 565, 573, 573, 668, 698, 770], "A": [179, 179, 182, 182, 239, 256, 274, 274, 354, 410, 410, 420, 420, 423, 425, 489, 489, 501, 550, 550, 566, 566, 579, 579, 611, 740, 774]}, "dispersion_cm-1": {"(ζ, 0, 0)": {"ζ = 0": [0, 0, 0, 211, 242, 274, 329, 329, 334, 342, 377, 391, 417, 417, 475, 482, 488, 527, 544, 544, 560, 560, 565, 572, 622, 722, 753], "ζ = 1/4*": [105, 111, 179, 213, 231, 265, 267, 328, 330, 338, 375, 396, 411, 424, 464, 495, 499, 520, 532, 542, 554, 555, 566, 575, 643, 709, 767], "ζ = 1/2": [158, 175, 182, 211, 213, 261, 303, 312, 348, 354, 356, 365, 405, 418, 456, 505, 508, 516, 528, 529, 537, 565, 573, 573, 668, 698, 770]}, "(ζ, ζ, 0)": {"ζ = 0": [0, 0, 0, 211, 242, 274, 329, 329, 334, 342, 377, 391, 417, 417, 475, 482, 488, 527, 544, 544, 560, 560, 565, 572, 622, 722, 753], "ζ = 1/3*": [183, 183, 195, 205, 205, 246, 313, 334, 334, 368, 368, 382, 382, 405, 453, 490, 515, 518, 522, 522, 538, 538, 588, 588, 687, 687, 764], "ζ = 1/2": [158, 175, 182, 211, 213, 261, 303, 312, 348, 354, 356, 365, 405, 418, 456, 505, 508, 516, 528, 529, 537, 565, 573, 573, 668, 698, 770]}, "(0, 0, ζ)": {"ζ = 0": [0, 0, 0, 242, 274, 274, 328, 329, 329, 377, 377, 417, 417, 437, 475, 482, 488, 488, 544, 544, 560, 560, 572, 572, 622, 722, 753], "ζ = 1/4*": [104, 104, 155, 241, 241, 249, 300, 300, 351, 391, 391, 413, 423, 423, 464, 488, 488, 491, 548, 548, 564, 564, 574, 574, 617, 730, 764], "ζ = 1/2": [179, 179, 182, 182, 239, 256, 274, 274, 354, 410, 410, 420, 420, 423, 425, 489, 489, 501, 550, 550, 566, 566, 579, 579, 611, 740, 774]}}, "density_of_states": {"bin_width_cm-1": 40, "percent_of_modes": [0, 0, 1, 3, 6, 7, 7, 6, 8, 8, 6, 5, 11, 13, 9, 1, 3, 3, 2, 2]}, "mean_frequency_cm-1": 424, "mean_frequency_by_element_cm-1": {"Mn": 340, "Ti": 263, "O": 479}, "debye_temperature_of_the_mean_frequency_K": 813, "widest_gap_cm-1": 14, "branch_groups": [{"branches": 24, "range_cm-1": [0, 597], "kinetic_energy_percent": {"O": 64, "Mn": 24, "Ti": 12}}, {"branches": 3, "range_cm-1": [611, 774], "kinetic_energy_percent": {"O": 90}}], "zero_point_energy_meV_per_atom": 78.8, "vibrational_free_energy_meV_per_atom": {"50 K": 79, "100 K": 78, "200 K": 74, "298 K": 63, "600 K": -4, "1000 K": -147}, "vibrational_entropy_J_per_K_mol_atoms": {"50 K": 0.2, "100 K": 1.8, "200 K": 7.5, "298 K": 13.6, "600 K": 28.0, "1000 K": 40.0}, "isochoric_heat_capacity_J_per_K_mol_atoms": {"50 K": 0.8, "100 K": 4.5, "200 K": 12.7, "298 K": 17.6, "600 K": 22.7, "1000 K": 24.1}, "isochoric_specific_heat_at_298_K_J_per_g_K": 0.624, "mean_on_site_force_constant_N_per_m": {"Mn": 449, "Ti": 231, "O": 236}, "rms_displacement_along_one_axis_at_298_K_Å": {"Mn": 0.05, "Ti": 0.06, "O": 0.063}, "rms_displacement_along_one_axis_at_0_K_Å": {"Mn": 0.034, "Ti": 0.039, "O": 0.05}, "rms_displacement_by_axis_at_298_K_Å": {"Mn": {"c": 0.053, "perpendicular to c": 0.048}, "Ti": {"c": 0.057, "perpendicular to c": 0.062}, "O": {"c": 0.064, "perpendicular to c": 0.062}}}, "structure": {"cell": {"a": 4.78, "c": 4.326}, "sites": [["Mn", "2c", "1/3", "2/3", 0], ["Ti", "1b", 0, 0, 0.5], ["O", "6k", 0.3402, 0, 0.2388]], "relaxed_in": "r²SCAN+U (U = 1.7 eV on Mn and 1.4 eV on Ti)", "starting_structure": "a calculated one from the Open Quantum Materials Database"}, "ground_state": {"method": "r²SCAN+U", "program": "dft", "energy_above_hull_meV_per_atom": 27, "magnetic_order": "antiferromagnetic"}, "notes_on_the_results": {"notes": ["The optical frequencies at Γ are without the shift of the longitudinal modes, which takes none above the highest.", "The zone's boundary is listed only where a wave doubles the cell. The softest mode there has 45% of its kinetic energy on Ti, 43% on Mn and 12% on O. Ti moves furthest.", "The forces are those of its calculated antiferromagnetic order at 0 K."]}, "run_times": {"this_property": ["r²SCAN+U single point, 29 runs (spin-polarised): from 18 s (18 atoms, 144 k-points) to 78 s (36 atoms, 72 k-points) on 16 vCPUs (AMD EPYC), summing to 23 min.", "PBEsol+U single point, 2 runs (18 atoms, spin-polarised): 9 s (75 k-points) and 15 s (320 k-points) on 4 vCPUs (AMD EPYC).", "PBEsol+U relaxation (18 atoms, 75 k-points, spin-polarised, 6 steps): 17 s on 4 vCPUs (AMD EPYC).", "PBEsol+U single point with band energies, 3 runs (18 atoms, 320 k-points, spin-polarised): from 13 s (bands at 47 k-points) to 14 s (bands at 69 k-points) on 16 vCPUs (AMD EPYC), summing to 40 s.", "PBEsol+U DFPT permittivity and Born charges with their ground state (18 atoms, 196 k-points, further k-points of its own for the field's response, spin-polarised): 45 s on 16 vCPUs (AMD EPYC).", "phonopy, phonon spectrum and thermal properties from given force constants (9 atoms): 4 s on 4 vCPUs (AMD EPYC).", "phonopy, phonon density of states from given force constants (9 atoms): 3 s on 4 vCPUs (AMD EPYC).", "phonopy, phonon dispersion from given force constants (9 atoms): 2 s on 4 vCPUs (AMD EPYC).", "Together these used 6.5 vCPU-hours."]}}